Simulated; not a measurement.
{"formula": "Ru2O5", "space_group": "C2/c", "property": "surface energy and work function", "of": {"face": "(2 0 -1)", "termination": "O (out of 5 O), with half a plane of Ru at 1.06 Å, 4 O (out of 5 O) at 2.16 Å and 2 Ru at 3.25 Å beneath it as cut"}, "method": {"name": "r²SCAN on a slab", "program": "dft", "known_error": "In our r²SCAN tests on four faces of Fe and Ni, work functions were 0.25 to 1.0 eV too low, and Fe's mean surface energy matched measurement; other magnets' are untested."}, "notes": ["The slab was started in the crystal's magnetic order, and no other was tried at the face.", "The surface stress is rough: in our test on one face of a metal, it went from 0.8 to 1.9 N/m with the mesh and the thickness.", "The moments are sizes, for each element's outermost atoms, however deep those lie. Each is within a sphere whose radius is about 0.4 of its atom's shortest bond, so a change in that bond at the face changes the value by that alone.", "The cut isn't flat, but goes round some atoms.", "The cut breaks 17.8 Ru–O (1.87 to 2.04 Å) bonds per nm², for the two new faces together.", "The slab is bare and stoichiometric. A learned potential (PET-OMat) chose its cut and starting positions, from which r²SCAN relaxed it. A reconstruction may have been missed, and no other thickness was tried.", "The remaining notes are on the crystal's structure and ground state.", "Without a U, r²SCAN can turn an insulating oxide or halide with moments into a metal.", "r²SCAN can give a metal moments that are too large, or that the real one lacks, and can choose the wrong order."], "caution": "Some of these results are doubtful; see the notes after them.", "structure": {"cell": {"a": 12.233, "b": 4.71, "c": 5.26, "beta": 102.38}, "sites": [["Ru", "8f", 0.1407, 0.2443, 0.2817], ["O", "4e", 0, 0.413, 0.25], ["O", "8f", 0.1019, 0.0674, 0.9633], ["O", "8f", 0.201, 0.4179, 0.6335]], "relaxed_in": "r²SCAN", "starting_structure": "a calculated one from the Alexandria database", "slab": {"atoms": 42, "thickness_A": 13.2, "surface_cell": {"a": 4.71, "b": 7.54, "gamma": 71.8}}}, "values": {"surface_energy_J_per_m2": 1.09, "work_function_eV": 6.49, "tensile_surface_stress_averaged_over_directions_N_per_m": -1.2, "outer_atoms_move_out_from_slab_middle_A": {"O": 0.44}, "moment_within_spheres_of_topmost_atoms_μB": {"Ru": 0.5}, "their_moment_within_spheres_in_the_crystal_μB": {"Ru": 0.96}}, "ground_state": {"method": "r²SCAN", "program": "dft", "energy_above_hull_meV_per_atom": 0, "magnetic_order": "antiferromagnetic"}, "notes_on_the_results": {"notes": ["Relaxing moves O atoms by up to 1.7 Å, so the values are of a face that has rearranged, and may no longer end as it was cut.", "The remaining notes are on the crystal's structure and ground state.", "The ground state leaves out spin–orbit coupling, which is strong on Ru, and can change or remove the moments, and with them the order and any gap."]}, "run_times": {"this_property": ["The learned potential PET-OMat, first guess at the structure, which DFT may not use (14 atoms): 12 s on 4 vCPUs (Intel Xeon).", "The learned potential PET-OMat, screening and relaxations of candidate slabs, 4 runs: from 68 s (at most 96 atoms, 1 face) to 7.3 min (at most 96 atoms, 13 faces) on 16 vCPUs (AMD EPYC), summing to 16 min.", "r²SCAN relaxation in a fixed cell (42 atoms, 40 k-points, spin-polarised, cell with vacuum, 7 steps): 1.7 min on 16 vCPUs (AMD EPYC).", "r²SCAN relaxation in a fixed cell (28 atoms, 56 k-points, spin-polarised, cell with vacuum, 6 steps): 5 s on one H100 GPU.", "r²SCAN single point, 2 runs (spin-polarised): 93 s (14 atoms, 1,440 k-points) and 2.4 min (42 atoms, 96 k-points, cell with vacuum) on 16 vCPUs.", "r²SCAN relaxation in a fixed cell, 6 runs (28 atoms, spin-polarised, cell with vacuum): from 62 s (56 k-points, 6 steps) to 99 s (48 k-points, 9 steps) on 16 vCPUs (AMD EPYC), summing to 8.4 min.", "r²SCAN single point, 6 runs (spin-polarised): from 71 s (14 atoms, 1,404 k-points) to 1.7 min (28 atoms, 108 k-points, cell with vacuum) on 16 vCPUs (AMD EPYC), summing to 8.5 min.", "Together these used 10 vCPU-hours and 5 s of an H100.", "These runs were for 5 cuts of its faces together."]}}